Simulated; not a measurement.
{"formula": "La2NiBi4", "space_group": "P-4m2", "property": "relaxed structure and formation energy", "method": {"name": "r²SCAN+rVV10", "program": "dft", "known_error": "On compounds with a large volume per atom in our tests, it missed measured formation enthalpies by 0.06 eV per atom and volumes by 1.7% on average. Its competing phases and elements may have used one too. Put on one zero, their energies agreed within 0.13 meV per atom in nine of ten, but about one magnetic run in fifty ended in another state."}, "notes": ["A learned potential took the relaxation's first steps, and DFT finished it. No distortion of lower symmetry was looked for, except any that an order of spins or orbitals brings, so the crystal may be unstable against one.", "The values with spin–orbit coupling rest on a further run, with no atom moved. All the others leave it out.", "The hull is built from a list of measured and predicted phases of these elements, in the same method. Most of those were relaxed by a learned potential and then loosely by DFT, which in a few left the potential's cell as it was.", "In our tests the cohesive energies of 22 transition metals missed by 0.4 eV per atom on average, and a compound carries its elements' errors in proportion.", "Without spin–orbit coupling, which lowers free atoms of Tl, Pb, Bi and Po, the cohesive energy is too high.", "The states at the Fermi level are averaged over about 0.1 eV.", "A label such as Bi1 counts that element's sites, in the structure's order.", "The formation energy is relative to double hcp La, ferromagnetic fcc Ni and rhombohedral Bi.", "Our list of phases has no other structure of this formula, so none was compared."], "values": {"formation_energy_eV_per_atom": -0.751, "energy_above_hull_meV_per_atom": 9, "cohesive_energy_eV_per_atom": 4.12, "band_gap_eV": 0.0, "states_at_fermi_level_per_eV_per_atom": 0.51, "unenhanced_sommerfeld_coefficient_mJ_per_K2_per_mol_of_atoms": 1.2, "density_g_per_cm3": 9.52, "volume_Å3_per_atom": 29.23, "magnetic_order": "none", "formation_energy_with_spin_orbit_eV_per_atom": -0.751, "band_gap_with_spin_orbit_eV": 0.0, "states_at_fermi_level_with_spin_orbit_per_eV_per_atom": 0.51, "dimensions_of_bonding": 3, "is_polar": false, "nearest_neighbours_Å": {"Ni–Bi": 2.59, "Bi–Bi": 3.21, "La–Ni": 3.22}, "neighbours": {"La": "2 Ni at 3.22 Å and 9 Bi (4 at 3.38, 4 at 3.51 and 1 at 3.52 Å)", "Ni": "4 Bi at 2.59 Å and 4 La at 3.22 Å", "Bi1": "4 Bi at 3.21 Å and 4 La at 3.51 Å", "Bi2": "4 Bi at 3.21 Å and 4 La at 3.51 Å", "Bi3": "2 Ni at 2.59 Å (123° apart) and 5 La (4 at 3.38 and 1 at 3.52 Å)"}, "lowest_mixture_of_other_formulas": [{"formula": "LaBi2", "space_group": "C2/m", "share_of_atoms": 0.857, "formation_energy_eV_per_atom": -0.887, "structure_is_from": "our own calculations"}, {"formula": "Ni", "share_of_atoms": 0.143}], "energy_above_that_mixture_meV_per_atom": 9}, "structure": {"cell": {"a": 4.546, "c": 9.899}, "sites": [["La", "2g", 0, 0.5, 0.2301], ["Ni", "1a", 0, 0, 0], ["Bi", "1c", 0.5, 0.5, 0.5], ["Bi", "1d", 0, 0, 0.5], ["Bi", "2g", 0, 0.5, 0.8744]], "relaxed_in": "r²SCAN+rVV10", "before_relaxation": {"source": "a calculated one, made by putting other elements into a structure from the Materials Project or the Crystallography Open Database and relaxing it with the learned potential PET-OMat", "space_group": "P-4m2", "cell": {"a": 4.627, "c": 9.719}, "sites": [["La", "2g", 0, 0.5, 0.2257], ["Ni", "1a", 0, 0, 0], ["Bi", "1c", 0.5, 0.5, 0.5], ["Bi", "1d", 0, 0, 0.5], ["Bi", "2g", 0, 0.5, 0.8648]]}}, "notes_on_the_results": {"notes": ["No lower state came from starting with parallel or opposed spins."]}, "run_times": {"relaxation_and_ground_state": ["r²SCAN+rVV10 single point, 9 runs (7 atoms): from 13 s (192 k-points, light settings) to 31 s (192 k-points, spin-polarised, light settings) on 4 vCPUs (AMD EPYC), summing to 3.0 min.", "r²SCAN+rVV10 single point, 3 runs (14 atoms, spin-polarised, light settings): from 16 s (100 k-points) to 28 s (128 k-points) on 16 vCPUs (AMD EPYC), summing to 61 s.", "r²SCAN+rVV10 relaxation, 2 runs (7 atoms): 16 s (192 k-points, 6 steps) and 19 s (432 k-points, 4 steps) on 16 vCPUs (AMD EPYC).", "r²SCAN+rVV10 single point with band energies (7 atoms, 216 k-points, bands at 121 k-points): 14 s on 16 vCPUs (AMD EPYC).", "r²SCAN+rVV10 single point with density of states (7 atoms, 147 k-points, 1,176-point k-mesh for the density of states): 15 s on 16 vCPUs (AMD EPYC).", "r²SCAN+rVV10+SOC single point with density of states (7 atoms, 147 k-points, 1,176-point k-mesh for the density of states): 46 s on 16 vCPUs (AMD EPYC).", "Together these used 57 vCPU-minutes."]}}